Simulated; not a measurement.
{"formula": "CsCdF3", "space_group": "Pm-3m", "property": "dielectric response", "method": {"name": "r²SCAN perturbation theory, at 0 K", "program": "dft", "known_error": "In our tests against measurements, in r²SCAN, electronic permittivities of main-group and closed-shell compounds were typically 4% too high (65 crystals), and static ones under 20 were 4% off (85, mostly measured at room temperature)."}, "notes": ["The indices and the reflectance, at normal incidence, hold well below the gap and above the vibrations, and the polarisability is by Clausius and Mossotti's relation.", "Tensors have x along a and y in the plane of a and b, and a Born tensor is that of the atom at its site's listed position, with a row for each direction of the field.", "The listed frequencies are harmonic, at Γ and transverse, with each degenerate set given once. Stability away from Γ wasn't calculated.", "The remaining notes are on the crystal's structure and ground state.", "The gap of a halide in r²SCAN is typically 25 to 35% too narrow, by our tests."], "structure": {"cell": {"a": 4.476}, "sites": [["Cs", "1a", 0, 0, 0], ["Cd", "1b", 0.5, 0.5, 0.5], ["F", "3c", 0, 0.5, 0.5]], "relaxed_in": "r²SCAN", "starting_structure": "a calculated one from the Materials Project"}, "values": {"static_permittivity": 8.06, "electronic_permittivity": 2.51, "ionic_permittivity": 5.55, "refractive_index": 1.58, "principal_refractive_indices": [1.585, 1.585, 1.585], "birefringence": 0.0, "reflectance_below_the_gap": 0.051, "electronic_polarisability_Å3_per_formula_unit": 7.17, "static_permittivity_tensor": [[8.06, 0, 0], [0, 8.06, 0], [0, 0, 8.06]], "electronic_permittivity_tensor": [[2.51, 0, 0], [0, 2.51, 0], [0, 0, 2.51]], "born_charges_e": [{"site": "Cs", "mean": 1.34}, {"site": "Cd", "mean": 2.44}, {"site": "F", "mean": -1.26, "tensor": [[-1.71, 0, 0], [0, -1.04, 0], [0, 0, -1.04]]}], "infrared_active_frequencies_cm-1": [84, 149, 375], "permittivity_that_each_adds": [0.64, 4.32, 0.59], "other_optical_frequencies_cm-1": [130], "highest_polar_longitudinal_frequency_cm-1": 429}, "ground_state": {"method": "r²SCAN", "program": "dft", "energy_above_hull_meV_per_atom": 0, "magnetic_order": "none"}, "notes_on_the_results": {"notes": ["Of the 5.55 that the ions add to the mean permittivity, 4.32 comes from the vibration at 149 cm⁻¹ (kinetic energy 82% F and 16% Cd), 0.64 from that at 84 cm⁻¹ (55% Cs and 37% Cd) and 0.59 from that at 375 cm⁻¹ (91% F). The polar vibrations' mean frequency, weighted by what each adds and taken over inverse squares, is 138 cm⁻¹.", "The lowest optical vibration's kinetic energy is 55% Cs and 37% Cd, and the highest one's 91% F.", "The structure's symmetry forbids piezoelectricity."]}, "run_times": {"this_property": ["r²SCAN DFPT Γ-point phonons, permittivity and Born charges with their ground state (5 atoms, 5×5×5 k-mesh, further k-points of its own for the field's response): 18 s on 4 vCPUs (AMD EPYC)."]}}